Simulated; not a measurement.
{"material": "YSn₃ on c-BN(110)", "family": "contacts to nitride semiconductors", "design": {"semiconductor": "c-BN", "face": "(110)", "contact": "YSn3"}, "name": "YSn₃ on c-BN(110)", "semiconductor": "c-BN", "semiconductor_face": "(110)", "contact": "YSn3", "contact_structure": "relaxed from COD 4343790", "contact_space_group": "Pm-3m", "spin": "none, so any magnetic order is left out", "terminating_element": null, "segregated_element": null, "method": "Periodic cells of alternating semiconductor and contact, each with two interfaces and its own orientation of the contact, which takes the strain. The learned potential PET-MAD chose each cell's endings and arrangement. Our DFT code then relaxed all but the semiconductor's middle in r²SCAN (PAW, 480 eV). A barrier joins r²SCAN's Fermi level to the bulk's HSE06 band edges through the electrostatic potential in that middle, with spin–orbit coupling in the valence edge. It and the interface energy are means of the cell's two interfaces. The interface energy is against the bulk semiconductor and the strained contact, whose strain energy is the learned potential's, at the chemical potentials given, which are in the middle of any range that is left free, and against the pure element for any added atoms. That with no reservoir has each cell at the potentials that favour it least, of those that the two crystals allow. A relaxation has settled once its forces are under 0.12 eV/Å and the next step promises under 0.03 eV, or once they are under 0.35 eV/Å and two steps have gained under 0.03 eV.", "check_against_measurements": {"summary": "This method failed its comparison with measurements on such contacts. Against published electron barriers of 13 contacts on GaN and AlN, it was 1.16 eV off (root mean square), though studies of n-type and p-type layers differ by more than that among themselves. Within one study, the difference between two contacts was 1.00 eV off, which is worse than the 0.42 eV of predicting none. AlGaN₂, BN, most compounds and interface energies are unchecked. That comparison came before the search was made to favour stoichiometric faces, and a rerun of most of its cases was still worse than predicting none. The calculated gaps of GaN and AlN are 3.15 and 5.61 eV, against a measured 3.43 (Liu et al., MRS Proceedings) and 6.02 (Physical Review B 82, 075208, 2010). So these values are this method's, and aren't known to be a real contact's.", "properties": {}}, "notes": ["with one cell, the barrier is that of the arrangement found, and another search could give a different one", "every interface is clean and at 0 K; the search lets the outer 3 to 4 Å of each crystal mix, which for a reactive metal can take up most or all of the contact, as that may be only 11 Å thick", "the search is short and can miss the lowest arrangement, and the barriers have no image lowering or band bending", "the k-mesh is shifted to leave out the zone's centre, so states at a band's very edge aren't sampled; a negative barrier means that the Fermi level lies in the band, and its size is rough", "VASP supplied the band edges' small steps from the k-mesh to the true extrema, and the spin–orbit shift", "in choosing the cells, any more or less N than a stoichiometric face has was priced at whichever end of the semiconductor's range of chemical potentials favours it least"], "electron_barrier_eV": 2.06, "hole_barrier_eV": 3.72, "hse06_band_gap_eV": 5.78, "interface_energy_J_per_m2": 2.91, "interface_energy_with_no_reservoir_J_per_m2": 3.29, "values_are": "means over the cells", "cells_without_a_result": 0, "barrier_standard_error_eV": 0.27, "barrier_standard_error_is": "from the 0.27 eV by which such a contact's cells usually scatter", "chemical_potentials_against_the_elements_eV": {"B": -1.32, "N": -1.32, "Y": -1.0, "Sn": -0.33}, "cells": [{"contact_face": "(110)", "contact_strains_percent": [-5.8, -5.8], "area_angstrom2": 27.7, "formula": "B48N48Sn11Y5", "electron_barrier_eV": 2.06, "hole_barrier_eV": 3.72, "interface_energy_J_per_m2": 2.91, "k_mesh": [6, 4, 1], "largest_force_eV_per_angstrom": 0.18, "relaxation_settled": true, "thickest_mixed_layer_angstrom": 0.0, "contact_atoms": 16, "contact_atoms_over_3.6_angstrom_from_the_semiconductors": 12, "structure_from_the_learned_potential": {"lattice_angstrom": [[2.555, 3.613, 0.0], [-5.11, 3.613, 0.0], [-1.349, 1.847, 37.096]], "species": ["Sn", "Sn", "Y", "N", "N", "N", "B", "B", "B", "N", "N", "N", "B", "B", "B", "N", "N", "N", "B", "B", "B", "N", "B", "N", "B", "N", "B", "N", "N", "N", "B", "B", "B", "N", "N", "N", "B", "B", "B", "N", "N", "N", "B", "B", "B", "N", "N", "N", "B", "B", "B", "N", "N", "N", "B", "B", "B", "N", "N", "N", "B", "B", "B", "N", "N", "N", "B", "B", "B", "B", "B", "B", "N", "N", "N", "B", "N", "B", "B", "N", "N", "B", "B", "B", "N", "N", "N", "B", "B", "N", "B", "N", "N", "B", "B", "B", "N", "N", "N", "Y", "Sn", "Sn", "Y", "Sn", "Sn", "Sn", "Y", "Sn", "Sn", "Sn", "Y", "Sn"], "cartesian_positions_angstrom": [[1.138, 2.333, -13.113], [-1.189, 4.03, -13.001], [-3.879, 3.185, -11.758], [-2.573, 2.606, -9.615], [-2.53, 6.23, -9.611], [-0.001, 2.612, -9.6], [-1.27, 1.961, -9.35], [1.274, 1.968, -9.361], [-1.274, 5.531, -9.316], [1.279, 4.468, -8.343], [-3.826, 4.481, -8.336], [-1.276, 4.456, -8.322], [0.007, 3.575, -8.314], [-2.56, 3.59, -8.29], [-5.103, 3.603, -8.295], [0.003, 2.692, -7.022], [-2.553, 6.309, -7.027], [-2.556, 2.686, -7.022], [1.278, 1.808, -6.981], [-1.273, 1.799, -6.985], [-1.277, 5.409, -6.971], [-1.274, 0.891, -5.75], [0.004, 3.609, -5.73], [-3.831, 4.509, -5.748], [0.002, -0.004, -5.726], [-1.279, 4.502, -5.742], [-2.557, 3.608, -5.728], [0.0, 2.711, -4.474], [-2.556, 2.708, -4.475], [-2.553, 6.323, -4.471], [1.279, 1.811, -4.452], [-1.275, 1.808, -4.455], [-1.277, 5.42, -4.451], [-1.278, 4.517, -3.194], [-3.832, 4.517, -3.194], [-1.278, 0.903, -3.194], [-2.555, 3.613, -3.194], [-5.11, 3.613, -3.194], [0.0, 3.613, -3.194], [-2.555, 2.71, -1.916], [-2.555, 6.323, -1.916], [0.0, 2.71, -1.916], [-1.278, 5.42, -1.916], [1.278, 1.807, -1.916], [-1.278, 1.807, -1.916], [-1.278, 4.517, -0.639], [-3.832, 4.517, -0.639], [-1.278, 0.903, -0.639], [-2.555, 3.613, -0.639], [0.0, 0.0, -0.639], [0.0, 3.613, -0.639], [-2.555, 2.71, 0.639], [-2.555, 6.323, 0.639], [0.0, 2.71, 0.639], [-1.278, 5.42, 0.639], [-3.832, 5.42, 0.639], [-1.278, 1.807, 0.639], [-1.278, 4.517, 1.916], [-3.832, 4.517, 1.916], [-1.278, 0.903, 1.916], [-2.555, 3.613, 1.916], [-5.11, 3.613, 1.916], [0.0, 3.613, 1.916], [-2.555, 2.71, 3.194], [-2.555, 6.323, 3.194], [0.0, 2.71, 3.194], [-1.278, 5.42, 3.194], [1.278, 1.807, 3.194], [-1.278, 1.807, 3.194], [-0.004, -0.002, 4.455], [-0.0, 3.611, 4.456], [-2.551, 3.61, 4.456], [-3.833, 4.509, 4.472], [-1.276, 4.514, 4.472], [-1.282, 0.902, 4.472], [1.276, 1.8, 5.727], [-2.556, 6.308, 5.745], [-1.277, 1.798, 5.732], [-1.276, 5.412, 5.73], [-0.002, 2.696, 5.75], [-2.554, 2.694, 5.749], [-0.003, -0.011, 6.973], [-0.002, 3.611, 6.982], [-2.556, 3.604, 6.983], [-1.278, 0.884, 7.026], [-3.837, 4.491, 7.021], [-1.279, 4.493, 7.02], [-1.272, 1.793, 8.292], [1.266, 1.784, 8.288], [-2.563, 6.259, 8.318], [-1.276, 5.391, 8.305], [0.002, 2.669, 8.328], [-2.554, 2.659, 8.339], [-0.001, 0.107, 9.31], [-2.549, 3.765, 9.348], [-0.009, 3.771, 9.349], [-1.282, 4.426, 9.586], [1.297, 4.418, 9.608], [-3.855, 4.409, 9.608], [-0.058, 1.373, 11.762], [-2.482, 5.829, 13.016], [-0.155, 4.138, 13.1], [-2.63, 3.203, 14.899], [-0.08, 1.373, 14.959], [-2.606, 5.886, 16.677], [-0.093, 4.109, 16.687], [-0.067, 1.38, 18.431], [-2.632, 3.185, 18.572], [-0.108, 4.121, 20.37], [-2.674, 5.935, 20.373], [-2.701, 3.261, 22.191], [-0.152, 1.417, 22.11]]}, "structure_relaxed_in_r2scan": {"lattice_angstrom": [[2.555, 3.613, 0.0], [-5.11, 3.613, 0.0], [-1.319, 1.763, 37.107]], "species": ["Sn", "Sn", "Y", "N", "N", "N", "B", "B", "B", "N", "N", "N", "B", "B", "B", "N", "N", "N", "B", "B", "B", "N", "B", "N", "B", "N", "B", "N", "N", "N", "B", "B", "B", "N", "N", "N", "B", "B", "B", "N", "N", "N", "B", "B", "B", "N", "N", "N", "B", "B", "B", "N", "N", "N", "B", "B", "B", "N", "N", "N", "B", "B", "B", "N", "N", "N", "B", "B", "B", "B", "B", "B", "N", "N", "N", "B", "N", "B", "B", "N", "N", "B", "B", "B", "N", "N", "N", "B", "B", "N", "B", "N", "N", "B", "B", "B", "N", "N", "N", "Y", "Sn", "Sn", "Y", "Sn", "Sn", "Sn", "Y", "Sn", "Sn", "Sn", "Y", "Sn"], "cartesian_positions_angstrom": [[1.204, 2.419, -12.866], [-1.125, 4.14, -12.845], [-3.806, 3.301, -11.637], [-2.575, 2.65, -9.568], [-2.515, 6.289, -9.582], [-0.025, 2.68, -9.564], [-1.268, 1.998, -9.36], [1.266, 1.937, -9.558], [-1.282, 5.557, -9.317], [1.279, 4.5, -8.333], [-3.829, 4.52, -8.332], [-1.284, 4.491, -8.298], [0.002, 3.608, -8.347], [-2.574, 3.634, -8.322], [-5.094, 3.629, -8.341], [0.003, 2.708, -7.02], [-2.553, 6.328, -7.024], [-2.556, 2.713, -7.021], [1.28, 1.811, -7.031], [-1.274, 1.812, -7.008], [-1.278, 5.428, -6.992], [-1.277, 0.902, -5.747], [0.004, 3.606, -5.751], [-3.83, 4.516, -5.748], [0.001, 0.0, -5.752], [-1.276, 4.512, -5.742], [-2.557, 3.612, -5.744], [0.002, 2.71, -4.468], [-2.557, 2.709, -4.467], [-2.554, 6.325, -4.47], [1.279, 1.808, -4.471], [-1.277, 1.809, -4.468], [-1.279, 5.419, -4.467], [-1.278, 4.517, -3.194], [-3.832, 4.517, -3.194], [-1.278, 0.903, -3.194], [-2.555, 3.613, -3.194], [-5.11, 3.613, -3.194], [0.0, 3.613, -3.194], [-2.555, 2.71, -1.916], [-2.555, 6.323, -1.916], [0.0, 2.71, -1.916], [-1.278, 5.42, -1.916], [1.278, 1.807, -1.916], [-1.278, 1.807, -1.916], [-1.278, 4.517, -0.639], [-3.832, 4.517, -0.639], [-1.278, 0.903, -0.639], [-2.555, 3.613, -0.639], [0.0, 0.0, -0.639], [0.0, 3.613, -0.639], [-2.555, 2.71, 0.639], [-2.555, 6.323, 0.639], [0.0, 2.71, 0.639], [-1.278, 5.42, 0.639], [-3.832, 5.42, 0.639], [-1.278, 1.807, 0.639], [-1.278, 4.517, 1.916], [-3.832, 4.517, 1.916], [-1.278, 0.903, 1.916], [-2.555, 3.613, 1.916], [-5.11, 3.613, 1.916], [0.0, 3.613, 1.916], [-2.555, 2.71, 3.194], [-2.555, 6.323, 3.194], [0.0, 2.71, 3.194], [-1.278, 5.42, 3.194], [1.278, 1.807, 3.194], [-1.278, 1.807, 3.194], [-0.002, -0.001, 4.467], [0.001, 3.616, 4.471], [-2.554, 3.616, 4.468], [-3.835, 4.515, 4.466], [-1.277, 4.518, 4.469], [-1.276, 0.906, 4.47], [1.274, 1.807, 5.742], [-2.555, 6.321, 5.744], [-1.276, 1.81, 5.751], [-1.274, 5.415, 5.75], [0.002, 2.712, 5.749], [-2.556, 2.711, 5.749], [-0.002, 0.011, 6.992], [0.0, 3.62, 7.035], [-2.552, 3.621, 7.01], [-1.277, 0.91, 7.021], [-3.834, 4.523, 7.02], [-1.276, 4.518, 7.021], [-1.262, 1.82, 8.342], [1.256, 1.828, 8.324], [-2.562, 6.296, 8.296], [-1.275, 5.411, 8.351], [0.0, 2.711, 8.33], [-2.554, 2.692, 8.333], [-0.006, 0.14, 9.305], [-2.545, 3.802, 9.362], [-0.013, 3.732, 9.582], [-1.305, 4.487, 9.568], [1.319, 4.478, 9.583], [-3.855, 4.45, 9.572], [0.012, 1.495, 11.629], [-2.442, 5.954, 12.924], [-0.111, 4.23, 12.794], [-2.473, 3.216, 14.626], [0.056, 1.409, 14.909], [-2.503, 5.906, 16.609], [0.016, 4.144, 16.563], [-0.018, 1.419, 18.496], [-2.538, 3.224, 18.564], [-0.043, 4.165, 20.489], [-2.578, 5.941, 20.497], [-2.581, 3.254, 22.472], [-0.023, 1.443, 22.184]]}}], "notes_on_the_results": {"notes": ["the search could add or remove atoms at the chemical potentials given, as if from a reservoir, and the interface energy includes what that gained; had the two crystals been their only source, with pure elements left over, the same cells would give 3.29 J/m², or less if those elements reacted in turn"]}, "run_times": ["structure search with the learned potential PET-MAD (112 atoms): 622 s on 16 vCPUs (AMD EPYC).", "r²SCAN relaxation in our DFT code (112 atoms): 409 s on 16 vCPUs (Intel Xeon).", "r²SCAN single point in our DFT code (112 atoms): 226 s on 16 vCPUs (Intel Xeon)."]}